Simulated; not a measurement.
{"formula": "SrMoO3", "space_group": "P4/mmm", "property": "orbital make-up of the electronic states", "method": {"name": "r²SCAN+U (U = 2.7 eV on Mo), with Löwdin's projections of the states", "program": "our DFT code", "known_error": "In our tests on eleven compounds of Cr to Ni, VASP's U, which acts on other orbitals than our DFT code's, gave the d states 1 to 9 points more of the valence edge, in one made the lowest empty state another band's, and moved the d states' centre up by up to 0.4 eV and the anion's p down by up to 0.6 in the five where those were compared, while another choice of orbitals often changes a share by 10 to 60% of itself."}, "notes": ["Our DFT code projects the states on free atoms' orbitals, made orthogonal by Löwdin's method, and our own script averages over energy, so counts and shares are approximate.", "A shell's centre is the mean energy of the middle 80% of its filled states, over all its element's atoms, and its marks are the means around their 10% and 90% points. Its count includes its share of the bonds, so a formally empty shell has one too.", "What a shell has below the lowest energy that is counted, as in the 2s bands of N, O and F, is left out, so its count can be short.", "Energies are from the Fermi level, and states are counted down to −12 eV. A shell may have gaps between its marks, so its centre is a mean and needn't be a level. Weight in a distant band can pull a mark far out, and the centre too.", "The U lowers the filled states of the shell that it acts on and raises the empty ones, so these figures depend on its size.", "Densities of states are of both spins, and are converged to about 5%, except beside narrow peaks and in dips. Those at the Fermi level are averaged over about 0.1 eV, so beside a steep edge they take in its tail.", "The rest of the states lies in shells that aren't named, such as most elements' outer s, or in no orbital, as between the atoms. Most metals' empty p shells aren't projected on, so their neighbours' counts and shares take in part of that weight.", "The empty d shell of Sr is projected on for the shares, and not for the counts.", "The d shell of Sr is wide enough to take in part of the neighbours' states, so its weight at the Fermi level can be too high.", "The remaining notes are on the crystal's structure and ground state.", "r²SCAN+U can choose the wrong magnetic order, or give one to a crystal that really has none.", "With a U, an order of the d orbitals can distort a crystal far more than it really does."], "caution": "The crystal's structure or ground state is in some doubt; see the notes after the results.", "values": {"filled_shells": {"Mo 4d": {"electrons_per_atom": 3.9, "centre_eV": -4.47, "lower_mark_eV": -7.1, "upper_mark_eV": -0.5}, "O 2p": {"electrons_per_atom": 5.1, "centre_eV": -4.63, "lower_mark_eV": -6.8, "upper_mark_eV": -2.6}}, "states_at_the_fermi_level_per_eV_per_atom": 0.14, "mean_states_per_eV_per_atom_in_ranges_from_the_fermi_level": {"−1.5 to 0 eV": 0.26, "−0.3 to 0 eV": 0.23, "0 to 0.3 eV": 0.13, "0 to 1.5 eV": 0.13}, "shares_at_the_fermi_level_percent": {"Mo 4d": 63, "O 2p": 31, "Sr 4d": 3, "the rest": 3}, "states_at_the_fermi_level_per_eV_per_atom_of_its_element": {"Sr 4d": 0.021, "Mo 4d": 0.44, "O 2p": 0.073}}, "structure": {"cell": {"a": 4.063, "c": 3.905}, "sites": [["Sr", "1a", 0, 0, 0], ["Mo", "1d", 0.5, 0.5, 0.5], ["O", "1c", 0.5, 0.5, 0], ["O", "2e", 0, 0.5, 0.5]], "relaxed_in": "r²SCAN+U (U = 2.7 eV on Mo)", "starting_structure": "a calculated one from the Materials Project"}, "ground_state": {"method": "r²SCAN+U", "program": "our DFT code", "energy_above_hull_meV_per_atom": 30, "magnetic_order": "antiferromagnetic"}, "notes_on_the_results": {"notes": ["Within 1.5 eV of the Fermi level the density of states, per eV and atom and averaged over about 0.1 eV, is highest (0.43) at −0.65 eV. It stays above half of that from −1.08 to −0.12 eV. Within 1.5 eV of the Fermi level it is lowest (0.000) at the upper end of that range.", "The remaining notes are on the crystal's structure and ground state.", "The crystal's relaxation began in space group Pm-3m with 5 atoms in the primitive cell, and didn't keep that symmetry.", "The crystal lies 30 meV per atom above another structure of this formula, one from the Materials Project in space group P-1.", "The electrons with a U may settle in several states, and this is the lowest that a search found in this cell.", "The crystal comes out as a metal with its U, which suits insulators: a U favours moments, and an order of charges or orbitals that would open a gap can be missed."]}, "run_times": {"this_property": ["Our DFT code, r²SCAN+U single point with density of states, 2 runs (10 atoms, 324 k-points, 2,448-point k-mesh for the density of states, spin-polarised): 24 s each on 16 vCPUs (AMD EPYC).", "Of these, the runs added for the analysis of the shells used 6.4 vCPU-minutes.", "Of these, the runs added for the analysis of the Fermi level used 6.4 vCPU-minutes."]}}